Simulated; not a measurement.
{"formula": "Sr2LaAg", "space_group": "P4mm", "property": "a calculation that gave no result", "of": {"calculation": "magnetocrystalline anisotropy", "settings": {"functional": "r2SCAN", "self-consistent": false}}, "method": {"name": "magnetocrystalline anisotropy, for the crystal as relaxed in r²SCAN", "program": "dft"}, "notes": ["The remaining notes are on the crystal's structure and ground state.", "r²SCAN can give a metal moments that are too large, or that the real one lacks, and can choose the wrong order."], "caution": "The crystal's structure or ground state is in some doubt; see the notes after the results.", "structure": {"cell": {"a": 3.942, "c": 10.216}, "sites": [["Sr", "1a", 0, 0, 0], ["Sr", "1b", 0.5, 0.5, 0.3432], ["La", "1a", 0, 0, 0.6372], ["Ag", "1b", 0.5, 0.5, 0.8026]], "relaxed_in": "r²SCAN", "starting_structure": "a calculated one from the Alexandria database"}, "ground_state": {"method": "r²SCAN", "program": "dft", "energy_above_hull_meV_per_atom": 58, "magnetic_order": "ferromagnetic", "kind_of_order_is_decided_in_this_method": false}, "notes_on_the_results": {"notes": ["The anisotropy is not settled, since the spins' response to spin–orbit coupling could not be solved.", "The remaining notes are on the crystal's structure and ground state.", "In its magnetic order, a distortion strains the crystal by up to 0.2% and shifts atoms by up to 0.08 Å, which is averaged out in the structure that is given."]}, "run_times": {"this_calculation": ["r²SCAN single point with force-theorem magnetic anisotropy, stopped by an error (8 atoms, 150 k-points, spin-polarised): 9.7 min on 16 vCPUs (Intel Xeon)."]}}